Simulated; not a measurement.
{"formula": "RaPa(PO4)2", "space_group": "C2/c", "property": "orbital make-up of the electronic states", "method": {"name": "r²SCAN, with Löwdin's projections of the states", "program": "our DFT code", "known_error": "In our tests on 61 crystals, our DFT code and VASP agreed within 0.05 eV on a centre and 1 point on a share nine times in ten, but another choice of orbitals often changes a share by 10 to 60% of itself, and typically moves a centre by 0.1 eV, or by 0.3 for an early metal's d and 0.7 for a metal's p."}, "notes": ["Our DFT code projects the states on free atoms' orbitals, made orthogonal by Löwdin's method, and our own script averages over energy, so counts and shares are approximate.", "A shell's centre is the mean energy of the middle 80% of its filled states, over all its element's atoms, and its marks are the means around their 10% and 90% points. Its count includes its share of the bonds, so a formally empty shell has one too.", "What a shell has below the lowest energy that is counted, as in the 2s bands of N, O and F, is left out, so its count can be short.", "Energies are from the valence-band top, and states are counted down to −12 eV. A shell may have gaps between its marks, so its centre is a mean and needn't be a level. Weight in a distant band can pull a mark far out, and the centre too.", "In reality the 5f states of Pa are much changed by spin–orbit coupling and by correlation, which are left out, so their figures are only a rough guide.", "The shares of the highest filled and the lowest empty state are means over any states that are degenerate with them. Those within 0.3 eV can differ, since a flatter band nearby can outweigh that state.", "The rest of the states lies in shells that aren't named, such as most elements' outer s, or in no orbital, as between the atoms. Most metals' empty p shells aren't projected on, so their neighbours' counts and shares take in part of that weight.", "The empty d shell of Ra is projected on for the shares, and not for the counts.", "The d shells of Ra and Pa are wide enough to take in part of the neighbours' states, so their weight in the filled states can be too high.", "The remaining notes are on the crystal's structure and ground state.", "Nearly all the compounds of Ra from which the hull is built are copies of like elements' compounds, so a missing competing phase is likelier than usual.", "Few compounds of Pa have been made, so a missing competing phase is likelier than usual.", "A partly filled 5f shell has several states in r²SCAN, and a calculation can end in one that is up to 0.1 eV per atom above the lowest, with another gap and another ranking of the magnetic orders.", "r²SCAN puts the filled 5f levels of protactinium too high and the empty ones too low, so the real gap may be much wider than r²SCAN's, as it was by 1.5 to 2 eV in our tests of three dioxides.", "With spin–orbit coupling a gap in r²SCAN is usually too narrow, so it needn't be nearer the real one than the gap without.", "r²SCAN can choose the wrong magnetic order, or give one to a crystal that really has none."], "caution": "The crystal's structure or ground state is in some doubt; see the notes after the results.", "values": {"filled_shells": {"Pa 6d": {"electrons_per_atom": 1.4, "centre_eV": -7.02, "lower_mark_eV": -9.6, "upper_mark_eV": -4.5}, "Pa 5f": {"electrons_per_atom": 1.7, "centre_eV": -2.02, "lower_mark_eV": -7.1, "upper_mark_eV": 0.0}, "P 3p": {"electrons_per_atom": 1.0, "centre_eV": -8.17, "lower_mark_eV": -8.7, "upper_mark_eV": -6.7}, "O 2p": {"electrons_per_atom": 4.9, "centre_eV": -5.79, "lower_mark_eV": -8.9, "upper_mark_eV": -3.8}}, "shares_within_0.3_eV_of_the_valence_band_top_percent": {"Pa 5f": 95, "O 2p": 3, "the rest": 1}, "shares_within_0.3_eV_of_the_conduction_band_bottom_percent": {"Pa 5f": 91, "O 2p": 5, "Pa 6d": 1, "P 3p": 1, "the rest": 2}, "shares_of_the_highest_filled_state_percent": {"Pa 5f": 95, "O 2p": 3, "the rest": 1}, "shares_of_the_lowest_empty_state_percent": {"Pa 5f": 92, "O 2p": 3, "P 3p": 1, "Pa 6d": 1, "the rest": 2}}, "structure": {"cell": {"a": 13.041, "b": 5.427, "c": 9.583, "beta": 102.79}, "sites": [["Ra", "4c", 0.25, 0.25, 0], ["Pa", "4e", 0, 0.1853, 0.25], ["P", "8f", 0.0883, 0.2606, 0.6113], ["O", "8f", 0.0274, 0.1845, 0.9095], ["O", "8f", 0.1074, 0.4851, 0.184], ["O", "8f", 0.1222, 0.2766, 0.4671], ["O", "8f", 0.1503, 0.0547, 0.7056]], "relaxed_in": "r²SCAN", "starting_structure": "a guess, made by putting other elements into another crystal's structure, with its cell estimated from like compounds, by learned potentials and a fit to DFT's volumes"}, "ground_state": {"method": "r²SCAN", "program": "our DFT code", "energy_above_hull_meV_per_atom": 0, "magnetic_order": "antiferromagnetic", "kind_of_order_is_decided_in_this_method": false}, "notes_on_the_results": {"notes": ["The remaining notes are on the crystal's structure and ground state.", "The ground state's moments on protactinium are the spins alone, without the orbital moments that spin–orbit coupling brings. The real moments on protactinium, and their order, may be quite different, or they may vanish.", "The magnetic order is undecided, since the lowest states are too close to rank with confidence.", "The gap depends on the order: in r²SCAN and on the same k-points, another state, with a net moment of 1.0 μB per formula unit, has a gap that is 0.11 eV narrower."]}, "run_times": {"this_property": ["Our DFT code, r²SCAN single point with density of states, 2 runs (24 atoms, 75 k-points, 726-point k-mesh for the density of states, spin-polarised): 6.6 to 7.0 min each on 16 vCPUs (Intel Xeon).", "Of these, the runs added for the analysis of the shells (methods run: r²SCAN) used 1.8 vCPU-hours.", "Of these, the runs added for the analysis of the band edges (methods run: r²SCAN) used 1.9 vCPU-hours.", "A calculation may also rest on runs that weren't added for it."]}}